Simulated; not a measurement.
{"formula": "CaRh3Cu2", "space_group": "P6/mmm", "property": "magnetic moments under pressure", "method": {"name": "r²SCAN, from cells of slightly less and more volume with the shape and atoms relaxed, at 0 K", "program": "dft", "known_error": "In our tests of r²SCAN on three strongly magnetic metals, the net moment's fall with pressure was within 12% of the measured one in two of them, but three times too small in YFe₂, and in 29 crystals whose d ln m/d ln V was 1 or more, another meta-GGA found no magnetic order in half, and typically differed by a factor of two in the rest."}, "notes": ["The remaining notes are on the crystal's structure and ground state.", "r²SCAN can give a metal moments that are too large, or that the real one lacks, and can choose the wrong order."], "caution": "The crystal's structure or ground state is in some doubt; see the notes after the results.", "structure": {"cell": {"a": 5.216, "c": 4.089}, "sites": [["Ca", "1a", 0, 0, 0], ["Rh", "3g", 0.5, 0, 0.5], ["Cu", "2c", "1/3", "2/3", 0]], "relaxed_in": "r²SCAN", "starting_structure": "a calculated one from the Alexandria database"}, "values": {"log_moment_slope_with_log_volume": 2.82, "hydrostatic_bulk_modulus_GPa": 144}, "ground_state": {"method": "r²SCAN", "program": "dft", "energy_above_hull_meV_per_atom": 85, "magnetic_order": "antiferromagnetic"}, "notes_on_the_results": {"notes": ["With 2% less and more volume (steps of 0.02 in ln V), and the shape and atoms relaxed, in the same magnetic order, the pressure changes by +3.02 and −2.73 GPa, which is a bulk modulus of 144 GPa. Each 1% of volume changes a by 0.34% and c by 0.32%.", "The integral of the spin density's size, which is 0.29 μB per atom, changes by −5.56% when squeezed and by +5.74% when stretched, so d ln m/d ln V is 2.82.", "The remaining notes are on the crystal's structure and ground state.", "The ground state leaves out spin–orbit coupling, which is strong on Rh, and can change or remove the moments, and with them the order and any gap."]}, "run_times": {"this_property": ["r²SCAN relaxation in a fixed cell, 5 runs (12 atoms, 600 k-points, spin-polarised, 1 step): 16 to 69 s each on 16 vCPUs (Intel Xeon), summing to 2.6 min."]}}